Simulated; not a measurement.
{"formula": "YbHgSn", "space_group": "P6_3mc", "property": "pair of antisites", "of": {"defect": "Hg and Sn on each other's sites", "charge": 0}, "method": {"name": "r²SCAN supercell, relaxed in a fixed cell", "program": "dft", "known_error": "It wasn't checked against measurement; in our tests larger cells changed it by up to 0.52 eV, and may change it by more where the two atoms aren't neighbours or leave their sites."}, "notes": ["Two nearby atoms of unlike elements, from among Hg, Sn and Yb, were exchanged in a supercell of 48 atoms that repeats every 9.7 Å, and all atoms were relaxed in the fixed cell.", "The values leave out spin–orbit coupling.", "The remaining notes are on the crystal's structure and ground state.", "r²SCAN binds trivalent Yb too weakly, by about 0.6 eV for each Yb atom beyond its usual error, and divalent YbCl₂ by 0.4, in our tests against measurement. It also puts Yb's filled 4f levels too high, which narrows the gap of a compound of divalent Yb or closes it."], "caution": "Some of these results are doubtful; see the notes after them.", "structure": {"cell": {"a": 4.826, "c": 7.649}, "sites": [["Yb", "2a", 0, 0, 0], ["Hg", "2b", "1/3", "2/3", 0.1843], ["Sn", "2b", "1/3", "2/3", 0.7825]], "relaxed_in": "r²SCAN", "starting_structure": "a calculated one from the Materials Project"}, "values": {"energy_to_exchange_two_nearby_atoms_eV": 0.56}, "ground_state": {"method": "r²SCAN", "program": "dft", "energy_above_hull_meV_per_atom": 0, "magnetic_order": "none"}, "notes_on_the_results": {"notes": ["Those differ slightly, which adds to the error of any difference between the runs, and can by itself fail a check.", "The cheapest pair is Hg–Sn (3.07 Å), whose exchange takes 0.56 eV.", "The mean distance to the atoms that were nearest to each site goes from 3.01 to 3.09 Å with Sn on Hg's site (3 Yb, 1 Hg and 3 Sn, which end at 2.94 to 3.23 Å) and from 2.93 to 2.92 Å with Hg on Sn's site (1 Sn and 3 Hg, which end at 2.82 to 3.23 Å).", "A learned potential (PET-OMat) finds the crystal itself ready to distort, which may be its own error, so DFT started from the undistorted crystal. Other minima weren't looked for, and one may be lower. Also relaxed: Hg–Sn (2.89 Å), at the same energy; Hg–Yb (3.12 Å), 1.62 eV higher; Sn–Yb (3.53 Å), 1.76 eV higher; Sn–Yb (3.25 Å), 2.32 eV higher. Part of that comparison is only on the relaxation's coarser k-points.", "The remaining notes are on the crystal's structure and ground state.", "Learned potentials relaxed some other structures of this formula and put them higher, and DFT didn't calculate them, so one may still be lower.", "Spin–orbit coupling takes the ground state's density of states at the Fermi level from 0.23 to 0.44 per eV per atom."]}, "run_times": {"this_property": ["The learned potential PET-OMat, relaxations of a supercell with an antisite pair (48 atoms, 5 defect positions): 58 s on 16 vCPUs (AMD EPYC).", "r²SCAN relaxation in a fixed cell, 6 runs (48 atoms, 18 k-points): from 54 s (4 steps) to 4.2 min (14 steps) on 16 vCPUs, summing to 13 min.", "r²SCAN single point, 11 runs (48 atoms): from 65 s (18 k-points, spin-polarised) to 3.3 min (144 k-points) on 16 vCPUs, summing to 20 min.", "r²SCAN single point, 2 runs (6 atoms): 9 s (144 k-points) and 22 s (1,152 k-points) on 4 vCPUs (AMD EPYC).", "r²SCAN single point, 2 runs (48 atoms, 18 k-points, spin-polarised): 27 to 29 min each on 32 vCPUs (AMD EPYC).", "Together these used 39 vCPU-hours.", "Its runs, timed or not, include those on the perfect crystal."]}}